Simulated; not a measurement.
{"material": "amorphous Al₀.₅Si₀.₅O₁.₅N₀.₁₇ on GaN", "family": "amorphous insulators on GaN and silicon carbide", "design": {"channel": "GaN", "host": "Al", "guest": "Si", "share": 0.5, "nitrogen": 0.1}, "what": "one periodic stack of amorphous Al₀.₅Si₀.₅O₁.₅N₀.₁₇ and GaN(0001), with two interfaces", "formula": "Al24Ga120H18N128O81Si24", "method": "Quenched from the melt with the learned potential PET-MAD, and partly relaxed in r²SCAN with the channel's inner planes held. The barriers use this stack's line-up, HSE06 edges for the channel, and dielectric-dependent PBE0 edges for the vibrating glass. The channel is two mirrored halves, whose backs are capped with hydrogen and face each other across a gap.", "check_against_measurements": {"summary": "Barriers for holes were compared with 18 photoemission values from three groups, mostly of simple oxides on GaN. A change of insulator within one group's values was 0.63 eV off, against 1.03 eV for predicting no change, but among the metal oxides alone it was hardly better than predicting no change. Barriers for electrons failed the same check (1.6 eV off, no better than no change), and oxynitrides, the interface's own dipole and the other properties are unchecked.", "properties": {"barrier for holes": {"bar": "missed, with an error in a change of 0.63 eV, where 0.5 was allowed and predicting no change gives 1.03", "least_change_taken_as_resolved": "0.65 eV"}}, "failed": {"barrier for electrons": "an error in a change of 1.63 eV, against a bar of 0.50 and 1.60 for predicting no change"}}, "known_limit": "Against 12 measured cases on GaN and SiC, ten of this method's conduction edges were within about 0.8 eV, as often high as low. MgO's was about 3 eV too low, and that of an oxide of Al and Ti 1.5 eV too high. So a change in the barrier for electrons between insulators was no better than predicting none.", "caveats": ["By our own rule, a cell is partly crystallised if its cations' strongest Bragg peak is over half a perfect crystal's. Glassy ones have 0.15 to 0.4 of it, and some lie between.", "The hybrid's gaps of these glasses can miss those of real films by about 2 eV either way. Silica's is 9.9 eV against a measured 8.9 (Afanas'ev and Stesmans, 2000), and MgO's barriers on GaN are 2.3 eV for holes and 0.1 for electrons, against a measured 1.2 and 2.8 (Supardan and colleagues, 2019)."], "against_photoemission": "This very pair wasn't compared. In the check's Al₂O₃ on GaN, the insulator's conduction edge over the channel's valence edge is 0.13 eV above the median of 3 series of measurements (whose values span 0.8 eV), and the barrier for holes is within 0.1 eV of the median of 2 series of measurements (whose values span 0.8 eV). In the check's Al₀.₆₄Ti₀.₃₆O₁.₆₈ on GaN, the insulator's conduction edge over the channel's valence edge is 1.55 eV above one group's measured value, and the barrier for holes is 0.66 eV above one group's measured value. In the check's SiO₂ on GaN, the barrier for holes is within 0.1 eV of the median of 2 series of measurements (whose values span 1.2 eV). Nitrogen moves the valence edge, and this design may miss by another amount.", "quench_ps": 13.8, "partly_crystallised": false, "strongest_bragg_peak_of_the_cations": 0.387, "barriers_ev": {"electrons": 3.082, "holes": 1.254}, "r2scan_gap_at_one_k_point_ev": 1.595, "largest_force_left_ev_angstrom": 0.081, "structure_from_learned_potential": {"lattice_angstrom": [[9.567, 5.524, 0.0], [-9.567, 5.524, 0.0], [0.0, 0.0, 46.875]], "sites_fractional": [["Ga", 0.0082, 0.4966, 0.5978], ["Ga", 0.1739, 0.8372, 0.594], ["Ga", 0.0011, 0.9938, 0.6049], ["Ga", 0.171, 0.3345, 0.5972], ["Ga", 0.3434, 0.6724, 0.5974], ["Ga", 0.3444, 0.1733, 0.598], ["Ga", 0.5009, 0.5008, 0.5961], ["Ga", 0.6728, 0.8412, 0.5966], ["Ga", 0.5066, 0.9977, 0.5973], ["Ga", 0.6719, 0.3364, 0.6009], ["Ga", 0.844, 0.6635, 0.5999], ["Ga", 0.8355, 0.1688, 0.5979], ["N", 0.1714, 0.6669, 0.5852], ["N", 0.3414, 0.0057, 0.5838], ["N", 0.1688, 0.1617, 0.588], ["N", 0.3346, 0.5027, 0.5834], ["N", 0.5032, 0.8341, 0.5817], ["N", 0.506, 0.3366, 0.5836], ["N", 0.6762, 0.6699, 0.5874], ["N", 0.8479, 0.0065, 0.5857], ["N", 0.6664, 0.1686, 0.5849], ["N", 0.8421, 0.4991, 0.5858], ["N", 0.0019, 0.8344, 0.5854], ["N", 0.0051, 0.3341, 0.5832], ["Ga", 0.1674, 0.6658, 0.5429], ["Ga", 0.3357, 0.0019, 0.5425], ["Ga", 0.166, 0.1645, 0.5445], ["Ga", 0.333, 0.5004, 0.5425], ["Ga", 0.4998, 0.8336, 0.5417], ["Ga", 0.5009, 0.3331, 0.5428], ["Ga", 0.6683, 0.6673, 0.5437], ["Ga", 0.8368, 0.002, 0.5438], ["Ga", 0.6663, 0.1673, 0.5434], ["Ga", 0.8339, 0.4993, 0.5437], ["Ga", 0.9991, 0.8343, 0.5435], ["Ga", 0.0004, 0.3335, 0.5425], ["N", 0.0, 0.5, 0.5295], ["N", 0.1667, 0.8333, 0.5295], ["N", 0.0, 0.0, 0.5295], ["N", 0.1667, 0.3333, 0.5295], ["N", 0.3333, 0.6667, 0.5295], ["N", 0.3333, 0.1667, 0.5295], ["N", 0.5, 0.5, 0.5295], ["N", 0.6667, 0.8333, 0.5295], ["N", 0.5, 0.0, 0.5295], ["N", 0.6667, 0.3333, 0.5295], ["N", 0.8333, 0.6667, 0.5295], ["N", 0.8333, 0.1667, 0.5295], ["Ga", 0.0, 0.5, 0.4878], ["Ga", 0.1667, 0.8333, 0.4878], ["Ga", 0.0, 0.0, 0.4878], ["Ga", 0.1667, 0.3333, 0.4878], ["Ga", 0.3333, 0.6667, 0.4878], ["Ga", 0.3333, 0.1667, 0.4878], ["Ga", 0.5, 0.5, 0.4878], ["Ga", 0.6667, 0.8333, 0.4878], ["Ga", 0.5, 0.0, 0.4878], ["Ga", 0.6667, 0.3333, 0.4878], ["Ga", 0.8333, 0.6667, 0.4878], ["Ga", 0.8333, 0.1667, 0.4878], ["N", 0.1667, 0.6667, 0.4741], ["N", 0.3333, 1.0, 0.4741], ["N", 0.1667, 0.1667, 0.4741], ["N", 0.3333, 0.5, 0.4741], ["N", 0.5, 0.8333, 0.4741], ["N", 0.5, 0.3333, 0.4741], ["N", 0.6667, 0.6667, 0.4741], ["N", 0.8333, 1.0, 0.4741], ["N", 0.6667, 0.1667, 0.4741], ["N", 0.8333, 0.5, 0.4741], ["N", 0.0, 0.8333, 0.4741], ["N", 1.0, 0.3333, 0.4741], ["Ga", 0.1667, 0.6667, 0.4323], ["Ga", 0.3333, 1.0, 0.4323], ["Ga", 0.1667, 0.1667, 0.4323], ["Ga", 0.3333, 0.5, 0.4323], ["Ga", 0.5, 0.8333, 0.4323], ["Ga", 0.5, 0.3333, 0.4323], ["Ga", 0.6667, 0.6667, 0.4323], ["Ga", 0.8333, 1.0, 0.4323], ["Ga", 0.6667, 0.1667, 0.4323], ["Ga", 0.8333, 0.5, 0.4323], ["Ga", 0.0, 0.8333, 0.4323], ["Ga", 1.0, 0.3333, 0.4323], ["N", 0.0, 0.5, 0.4187], ["N", 0.1667, 0.8333, 0.4187], ["N", 0.0, 0.0, 0.4187], ["N", 0.1667, 0.3333, 0.4187], ["N", 0.3333, 0.6667, 0.4187], ["N", 0.3333, 0.1667, 0.4187], ["N", 0.5, 0.5, 0.4187], ["N", 0.6667, 0.8333, 0.4187], ["N", 0.5, 0.0, 0.4187], ["N", 0.6667, 0.3333, 0.4187], ["N", 0.8333, 0.6667, 0.4187], ["N", 0.8333, 0.1667, 0.4187], ["Ga", 0.0, 0.5, 0.3769], ["Ga", 0.1667, 0.8333, 0.3769], ["Ga", 0.0, 0.0, 0.3769], ["Ga", 0.1667, 0.3333, 0.3769], ["Ga", 0.3333, 0.6667, 0.3769], ["Ga", 0.3333, 0.1667, 0.3769], ["Ga", 0.5, 0.5, 0.3769], ["Ga", 0.6667, 0.8333, 0.3769], ["Ga", 0.5, 0.0, 0.3769], ["Ga", 0.6667, 0.3333, 0.3769], ["Ga", 0.8333, 0.6667, 0.3769], ["Ga", 0.8333, 0.1667, 0.3769], ["N", 0.1667, 0.6667, 0.3633], ["N", 0.3333, 1.0, 0.3633], ["N", 0.1667, 0.1667, 0.3633], ["N", 0.3333, 0.5, 0.3633], ["N", 0.5, 0.8333, 0.3633], ["N", 0.5, 0.3333, 0.3633], ["N", 0.6667, 0.6667, 0.3633], ["N", 0.8333, 1.0, 0.3633], ["N", 0.6667, 0.1667, 0.3633], ["N", 0.8333, 0.5, 0.3633], ["N", 0.0, 0.8333, 0.3633], ["N", 1.0, 0.3333, 0.3633], ["H", 0.3333, 1.0, 0.3415], ["H", 0.1667, 0.1667, 0.3415], ["H", 0.3333, 0.5, 0.3415], ["H", 0.5, 0.8333, 0.3415], ["H", 0.6667, 0.6667, 0.3415], ["H", 0.6667, 0.1667, 0.3415], ["H", 0.8333, 0.5, 0.3415], ["H", 0.0, 0.8333, 0.3415], ["H", 1.0, 0.3333, 0.3415], ["Ga", 0.0149, 0.5078, 0.0006], ["Ga", 0.1601, 0.8325, 0.0034], ["Ga", 0.9997, 0.0025, 0.0035], ["Ga", 0.1516, 0.3307, 0.9956], ["Ga", 0.3155, 0.6582, 0.0006], ["Ga", 0.3332, 0.1751, 0.0027], ["Ga", 0.5028, 0.5059, 0.001], ["Ga", 0.6625, 0.8306, 0.9992], ["Ga", 0.4928, 0.9949, 0.9997], ["Ga", 0.6695, 0.336, 0.9958], ["Ga", 0.8348, 0.6698, 0.002], ["Ga", 0.8194, 0.1588, 0.9975], ["N", 0.1669, 0.6745, 0.0177], ["N", 0.3297, 0.0034, 0.0127], ["N", 0.1643, 0.1722, 0.0144], ["N", 0.327, 0.4944, 0.0112], ["N", 0.492, 0.8255, 0.0133], ["N", 0.5035, 0.3388, 0.0136], ["N", 0.6678, 0.6687, 0.0146], ["N", 0.8297, 0.998, 0.0133], ["N", 0.6583, 0.1655, 0.0128], ["N", 0.8406, 0.5036, 0.0115], ["N", 0.9954, 0.8358, 0.0162], ["N", 0.9886, 0.3276, 0.0124], ["Ga", 0.1669, 0.6671, 0.0575], ["Ga", 0.3338, 0.0005, 0.0554], ["Ga", 0.1665, 0.1685, 0.0557], ["Ga", 0.3318, 0.4984, 0.0544], ["Ga", 0.4989, 0.8321, 0.055], ["Ga", 0.5021, 0.3347, 0.0552], ["Ga", 0.6669, 0.6676, 0.0559], ["Ga", 0.8322, 0.0001, 0.0552], ["Ga", 0.6661, 0.1672, 0.0544], ["Ga", 0.8343, 0.4995, 0.0545], ["Ga", 0.9992, 0.8334, 0.0569], ["Ga", 0.9984, 0.3315, 0.0544], ["N", 0.0, 0.5, 0.0691], ["N", 0.1667, 0.8333, 0.0691], ["N", 0.0, 0.0, 0.0691], ["N", 0.1667, 0.3333, 0.0691], ["N", 0.3333, 0.6667, 0.0691], ["N", 0.3333, 0.1667, 0.0691], ["N", 0.5, 0.5, 0.0691], ["N", 0.6667, 0.8333, 0.0691], ["N", 0.5, 0.0, 0.0691], ["N", 0.6667, 0.3333, 0.0691], ["N", 0.8333, 0.6667, 0.0691], ["N", 0.8333, 0.1667, 0.0691], ["Ga", 0.0, 0.5, 0.1108], ["Ga", 0.1667, 0.8333, 0.1108], ["Ga", 0.0, 0.0, 0.1108], ["Ga", 0.1667, 0.3333, 0.1108], ["Ga", 0.3333, 0.6667, 0.1108], ["Ga", 0.3333, 0.1667, 0.1108], ["Ga", 0.5, 0.5, 0.1108], ["Ga", 0.6667, 0.8333, 0.1108], ["Ga", 0.5, 0.0, 0.1108], ["Ga", 0.6667, 0.3333, 0.1108], ["Ga", 0.8333, 0.6667, 0.1108], ["Ga", 0.8333, 0.1667, 0.1108], ["N", 0.1667, 0.6667, 0.1245], ["N", 0.3333, 1.0, 0.1245], ["N", 0.1667, 0.1667, 0.1245], ["N", 0.3333, 0.5, 0.1245], ["N", 0.5, 0.8333, 0.1245], ["N", 0.5, 0.3333, 0.1245], ["N", 0.6667, 0.6667, 0.1245], ["N", 0.8333, 1.0, 0.1245], ["N", 0.6667, 0.1667, 0.1245], ["N", 0.8333, 0.5, 0.1245], ["N", 0.0, 0.8333, 0.1245], ["N", 1.0, 0.3333, 0.1245], ["Ga", 0.1667, 0.6667, 0.1662], ["Ga", 0.3333, 1.0, 0.1662], ["Ga", 0.1667, 0.1667, 0.1662], ["Ga", 0.3333, 0.5, 0.1662], ["Ga", 0.5, 0.8333, 0.1662], ["Ga", 0.5, 0.3333, 0.1662], ["Ga", 0.6667, 0.6667, 0.1662], ["Ga", 0.8333, 1.0, 0.1662], ["Ga", 0.6667, 0.1667, 0.1662], ["Ga", 0.8333, 0.5, 0.1662], ["Ga", 0.0, 0.8333, 0.1662], ["Ga", 1.0, 0.3333, 0.1662], ["N", 0.0, 0.5, 0.1799], ["N", 0.1667, 0.8333, 0.1799], ["N", 0.0, 0.0, 0.1799], ["N", 0.1667, 0.3333, 0.1799], ["N", 0.3333, 0.6667, 0.1799], ["N", 0.3333, 0.1667, 0.1799], ["N", 0.5, 0.5, 0.1799], ["N", 0.6667, 0.8333, 0.1799], ["N", 0.5, 0.0, 0.1799], ["N", 0.6667, 0.3333, 0.1799], ["N", 0.8333, 0.6667, 0.1799], ["N", 0.8333, 0.1667, 0.1799], ["Ga", 0.0, 0.5, 0.2216], ["Ga", 0.1667, 0.8333, 0.2216], ["Ga", 0.0, 0.0, 0.2216], ["Ga", 0.1667, 0.3333, 0.2216], ["Ga", 0.3333, 0.6667, 0.2216], ["Ga", 0.3333, 0.1667, 0.2216], ["Ga", 0.5, 0.5, 0.2216], ["Ga", 0.6667, 0.8333, 0.2216], ["Ga", 0.5, 0.0, 0.2216], ["Ga", 0.6667, 0.3333, 0.2216], ["Ga", 0.8333, 0.6667, 0.2216], ["Ga", 0.8333, 0.1667, 0.2216], ["N", 0.1667, 0.6667, 0.2353], ["N", 0.3333, 1.0, 0.2353], ["N", 0.1667, 0.1667, 0.2353], ["N", 0.3333, 0.5, 0.2353], ["N", 0.5, 0.8333, 0.2353], ["N", 0.5, 0.3333, 0.2353], ["N", 0.6667, 0.6667, 0.2353], ["N", 0.8333, 1.0, 0.2353], ["N", 0.6667, 0.1667, 0.2353], ["N", 0.8333, 0.5, 0.2353], ["N", 0.0, 0.8333, 0.2353], ["N", 1.0, 0.3333, 0.2353], ["H", 0.3333, 1.0, 0.257], ["H", 0.1667, 0.1667, 0.257], ["H", 0.3333, 0.5, 0.257], ["H", 0.5, 0.8333, 0.257], ["H", 0.6667, 0.6667, 0.257], ["H", 0.6667, 0.1667, 0.257], ["H", 0.8333, 0.5, 0.257], ["H", 0.0, 0.8333, 0.257], ["H", 1.0, 0.3333, 0.257], ["Si", 0.5675, 0.4583, 0.7124], ["Si", 0.0406, 0.2485, 0.8361], ["Al", 0.3905, 0.902, 0.9237], ["O", 0.4933, 0.6381, 0.8213], ["Si", 0.9311, 0.9904, 0.6771], ["O", 0.6923, 0.6121, 0.72], ["O", 0.8591, 0.4771, 0.6821], ["O", 0.3038, 0.4277, 0.7854], ["O", 0.0696, 0.7279, 0.6796], ["O", 0.4682, 0.9305, 0.9617], ["N", 0.9274, 0.1521, 0.9044], ["O", 0.8703, 0.0798, 0.6628], ["Si", 0.785, 0.5123, 0.7953], ["Al", 0.1286, 0.5828, 0.9366], ["Al", 0.5617, 0.0283, 0.8333], ["Al", 0.182, 0.4943, 0.8801], ["Si", 0.2296, 0.5213, 0.7824], ["O", 0.6957, 0.6575, 0.9125], ["O", 0.5762, 0.7176, 0.6648], ["O", 0.6862, 0.0814, 0.8622], ["Si", 0.2878, 0.2913, 0.8016], ["O", 0.5522, 0.9113, 0.682], ["Si", 0.6899, 0.9558, 0.7746], ["O", 0.1159, 0.8716, 0.8224], ["Si", 0.6196, 0.9446, 0.9475], ["O", 0.8388, 0.7263, 0.9608], ["O", 0.0945, 0.8861, 0.7261], ["O", 0.7194, 0.1996, 0.6811], ["Al", 0.1385, 0.7563, 0.7209], ["O", 0.6917, 0.9545, 0.8102], ["O", 0.7446, 0.0792, 0.9626], ["O", 0.9235, 0.5829, 0.8178], ["O", 0.6211, 0.5606, 0.8638], ["O", 0.0189, 0.609, 0.737], ["Al", 0.0818, 0.1494, 0.8828], ["Si", 0.6746, 0.683, 0.9459], ["O", 0.3906, 0.7008, 0.6358], ["O", 0.8382, 0.2553, 0.6312], ["O", 0.7451, 0.8837, 0.8739], ["O", 0.3914, 0.184, 0.6389], ["O", 0.6136, 0.3469, 0.7003], ["O", 0.1686, 0.1319, 0.9155], ["O", 0.5299, 0.9002, 0.7637], ["Al", 0.4986, 0.3475, 0.9458], ["O", 0.9914, 0.3316, 0.6792], ["O", 0.1254, 0.4364, 0.9156], ["O", 0.8107, 0.8807, 0.6983], ["O", 0.096, 0.7733, 0.967], ["O", 0.2265, 0.5905, 0.8156], ["Si", 0.9972, 0.2801, 0.9304], ["O", 0.3076, 0.1457, 0.7253], ["O", 0.3149, 0.8099, 0.7246], ["O", 0.6654, 0.4013, 0.6363], ["O", 0.8072, 0.3978, 0.7783], ["Al", 0.3512, 0.017, 0.6508], ["Si", 0.8049, 0.0617, 0.8779], ["O", 0.07, 0.0812, 0.6973], ["N", 0.6592, 0.3538, 0.957], ["O", 0.0718, 0.4347, 0.7725], ["O", 0.5671, 0.9417, 0.9154], ["O", 0.4788, 0.4478, 0.6833], ["N", 0.9331, 0.09, 0.8511], ["O", 0.5522, 0.5325, 0.9608], ["O", 0.7552, 0.8621, 0.7633], ["O", 0.0605, 0.993, 0.9638], ["Si", 0.3879, 0.6833, 0.8356], ["O", 0.4369, 0.8457, 0.8345], ["O", 0.7934, 0.6362, 0.7765], ["O", 0.6621, 0.922, 0.6291], ["O", 0.4667, 0.9675, 0.6371], ["Si", 0.1241, 0.4273, 0.6594], ["Si", 0.9673, 0.5835, 0.6607], ["Si", 0.5271, 0.8488, 0.6501], ["Si", 0.1742, 0.0293, 0.7089], ["O", 0.6073, 0.1642, 0.8056], ["O", 0.2584, 0.7292, 0.9204], ["Al", 0.5084, 0.3628, 0.6519], ["O", 0.9139, 0.7033, 0.8697], ["Si", 0.0729, 0.8488, 0.6555], ["O", 0.543, 0.1917, 0.7507], ["N", 0.6427, 0.8077, 0.958], ["O", 0.9021, 0.3366, 0.9446], ["N", 0.0911, 0.2516, 0.9576], ["Al", 0.5384, 0.5131, 0.8307], ["O", 0.2627, 0.5175, 0.677], ["O", 0.1268, 0.2128, 0.8127], ["O", 0.9341, 0.6774, 0.638], ["O", 0.3259, 0.2212, 0.963], ["O", 0.7732, 0.1176, 0.7659], ["O", 0.144, 0.3386, 0.6351], ["O", 0.8103, 0.7776, 0.8318], ["Al", 0.7534, 0.7181, 0.7498], ["O", 0.975, 0.5779, 0.9233], ["O", 0.1445, 0.3227, 0.8651], ["Al", 0.4231, 0.5598, 0.6613], ["Si", 0.4217, 0.7768, 0.7419], ["O", 0.343, 0.6105, 0.8664], ["Al", 0.2414, 0.969, 0.8467], ["O", 0.9804, 0.3478, 0.8279], ["Al", 0.0462, 0.7008, 0.8923], ["O", 0.4197, 0.0846, 0.8397], ["O", 0.2065, 0.8622, 0.8777], ["Al", 0.7651, 0.7291, 0.8746], ["N", 0.3574, 0.2059, 0.7847], ["Al", 0.6301, 0.8173, 0.6963], ["Al", 0.0436, 0.5257, 0.831], ["O", 0.1615, 0.5503, 0.9719], ["Al", 0.6107, 0.4663, 0.8947], ["O", 0.5204, 0.7319, 0.7248], ["Al", 0.6851, 0.2097, 0.77], ["O", 0.6355, 0.4352, 0.8126], ["O", 0.1977, 0.8776, 0.6331], ["O", 0.3939, 0.3385, 0.8299], ["O", 0.4793, 0.3914, 0.7411], ["O", 0.1773, 0.0616, 0.8702], ["Si", 0.4196, 0.2272, 0.7509], ["O", 0.2245, 0.9836, 0.6783], ["O", 0.3339, 0.0237, 0.9193], ["Si", 0.1936, 0.9824, 0.9007], ["N", 0.9878, 0.9365, 0.6473], ["Si", 0.1645, 0.1555, 0.9492], ["Si", 0.7536, 0.3351, 0.6999], ["Si", 0.8492, 0.211, 0.6632], ["Al", 0.9539, 0.7508, 0.8331], ["Al", 0.9502, 0.4495, 0.7517], ["O", 0.0771, 0.5694, 0.8675], ["O", 0.728, 0.4107, 0.898], ["O", 0.3249, 0.6498, 0.7631], ["Al", 0.8042, 0.412, 0.9301], ["N", 0.04, 0.8521, 0.9148], ["O", 0.8191, 0.3266, 0.7295], ["O", 0.0591, 0.5278, 0.6424], ["Si", 0.0097, 0.8291, 0.9489], ["Al", 0.4856, 0.2256, 0.8137], ["O", 0.4443, 0.4606, 0.6333], ["O", 0.4571, 0.3708, 0.9122], ["Al", 0.7946, 0.9249, 0.834]]}, "structure_after_r2scan": {"lattice_angstrom": [[9.567, 5.524, 0.0], [-9.567, 5.524, 0.0], [0.0, 0.0, 46.875]], "sites_fractional": [["Ga", 0.0071, 0.4973, 0.5981], ["Ga", 0.1728, 0.8377, 0.5944], ["Ga", 0.9998, 0.9935, 0.6051], ["Ga", 0.1698, 0.3351, 0.5976], ["Ga", 0.3433, 0.6726, 0.5975], ["Ga", 0.3441, 0.1735, 0.5985], ["Ga", 0.4999, 0.5007, 0.5968], ["Ga", 0.6724, 0.8416, 0.5967], ["Ga", 0.5052, 0.9981, 0.5976], ["Ga", 0.6711, 0.3379, 0.601], ["Ga", 0.8429, 0.664, 0.6002], ["Ga", 0.8347, 0.1702, 0.598], ["N", 0.1714, 0.6678, 0.5854], ["N", 0.3405, 0.006, 0.5839], ["N", 0.1687, 0.1627, 0.5882], ["N", 0.3344, 0.5028, 0.5836], ["N", 0.5031, 0.8352, 0.5819], ["N", 0.5048, 0.337, 0.5838], ["N", 0.6751, 0.6699, 0.5873], ["N", 0.8471, 0.0076, 0.5858], ["N", 0.6657, 0.1691, 0.5851], ["N", 0.8415, 0.5, 0.5857], ["N", 0.0015, 0.8348, 0.5854], ["N", 0.0046, 0.3351, 0.5833], ["Ga", 0.1673, 0.6659, 0.5431], ["Ga", 0.3357, 0.0022, 0.5427], ["Ga", 0.166, 0.1648, 0.5447], ["Ga", 0.333, 0.5003, 0.5427], ["Ga", 0.4999, 0.8338, 0.5418], ["Ga", 0.5007, 0.3332, 0.543], ["Ga", 0.6682, 0.6672, 0.5439], ["Ga", 0.837, 0.0023, 0.5439], ["Ga", 0.666, 0.1673, 0.5436], ["Ga", 0.8339, 0.4994, 0.5437], ["Ga", 0.9989, 0.8344, 0.5437], ["Ga", 0.0005, 0.3337, 0.5426], ["N", 0.0, 0.5, 0.5295], ["N", 0.1667, 0.8333, 0.5295], ["N", 0.0, 0.0, 0.5295], ["N", 0.1667, 0.3333, 0.5295], ["N", 0.3333, 0.6667, 0.5295], ["N", 0.3333, 0.1667, 0.5295], ["N", 0.5, 0.5, 0.5295], ["N", 0.6667, 0.8333, 0.5295], ["N", 0.5, 0.0, 0.5295], ["N", 0.6667, 0.3333, 0.5295], ["N", 0.8333, 0.6667, 0.5295], ["N", 0.8333, 0.1667, 0.5295], ["Ga", 0.0, 0.5, 0.4878], ["Ga", 0.1667, 0.8333, 0.4878], ["Ga", 0.0, 0.0, 0.4878], ["Ga", 0.1667, 0.3333, 0.4878], ["Ga", 0.3333, 0.6667, 0.4878], ["Ga", 0.3333, 0.1667, 0.4878], ["Ga", 0.5, 0.5, 0.4878], ["Ga", 0.6667, 0.8333, 0.4878], ["Ga", 0.5, 0.0, 0.4878], ["Ga", 0.6667, 0.3333, 0.4878], ["Ga", 0.8333, 0.6667, 0.4878], ["Ga", 0.8333, 0.1667, 0.4878], ["N", 0.1667, 0.6667, 0.4741], ["N", 0.3333, 1.0, 0.4741], ["N", 0.1667, 0.1667, 0.4741], ["N", 0.3333, 0.5, 0.4741], ["N", 0.5, 0.8333, 0.4741], ["N", 0.5, 0.3333, 0.4741], ["N", 0.6667, 0.6667, 0.4741], ["N", 0.8333, 1.0, 0.4741], ["N", 0.6667, 0.1667, 0.4741], ["N", 0.8333, 0.5, 0.4741], ["N", 0.0, 0.8333, 0.4741], ["N", 1.0, 0.3333, 0.4741], ["Ga", 0.1667, 0.6667, 0.4323], ["Ga", 0.3333, 1.0, 0.4323], ["Ga", 0.1667, 0.1667, 0.4323], ["Ga", 0.3333, 0.5, 0.4323], ["Ga", 0.5, 0.8333, 0.4323], ["Ga", 0.5, 0.3333, 0.4323], ["Ga", 0.6667, 0.6667, 0.4323], ["Ga", 0.8333, 1.0, 0.4323], ["Ga", 0.6667, 0.1667, 0.4323], ["Ga", 0.8333, 0.5, 0.4323], ["Ga", 0.0, 0.8333, 0.4323], ["Ga", 1.0, 0.3333, 0.4323], ["N", 0.0, 0.5, 0.4187], ["N", 0.1667, 0.8333, 0.4187], ["N", 0.0, 0.0, 0.4187], ["N", 0.1667, 0.3333, 0.4187], ["N", 0.3333, 0.6667, 0.4187], ["N", 0.3333, 0.1667, 0.4187], ["N", 0.5, 0.5, 0.4187], ["N", 0.6667, 0.8333, 0.4187], ["N", 0.5, 0.0, 0.4187], ["N", 0.6667, 0.3333, 0.4187], ["N", 0.8333, 0.6667, 0.4187], ["N", 0.8333, 0.1667, 0.4187], ["Ga", 0.0, 0.5, 0.3769], ["Ga", 0.1667, 0.8333, 0.3769], ["Ga", 0.0, 0.0, 0.3769], ["Ga", 0.1667, 0.3333, 0.3769], ["Ga", 0.3333, 0.6667, 0.3769], ["Ga", 0.3333, 0.1667, 0.3769], ["Ga", 0.5, 0.5, 0.3769], ["Ga", 0.6667, 0.8333, 0.3769], ["Ga", 0.5, 0.0, 0.3769], ["Ga", 0.6667, 0.3333, 0.3769], ["Ga", 0.8333, 0.6667, 0.3769], ["Ga", 0.8333, 0.1667, 0.3769], ["N", 0.1667, 0.6667, 0.3633], ["N", 0.3333, 1.0, 0.3633], ["N", 0.1667, 0.1667, 0.3633], ["N", 0.3333, 0.5, 0.3633], ["N", 0.5, 0.8333, 0.3633], ["N", 0.5, 0.3333, 0.3633], ["N", 0.6667, 0.6667, 0.3633], ["N", 0.8333, 1.0, 0.3633], ["N", 0.6667, 0.1667, 0.3633], ["N", 0.8333, 0.5, 0.3633], ["N", 0.0, 0.8333, 0.3633], ["N", 1.0, 0.3333, 0.3633], ["H", 0.3333, 1.0, 0.3415], ["H", 0.1667, 0.1667, 0.3415], ["H", 0.3333, 0.5, 0.3415], ["H", 0.5, 0.8333, 0.3415], ["H", 0.6667, 0.6667, 0.3415], ["H", 0.6667, 0.1667, 0.3415], ["H", 0.8333, 0.5, 0.3415], ["H", 0.0, 0.8333, 0.3415], ["H", 1.0, 0.3333, 0.3415], ["Ga", 0.0133, 0.5048, 0.0004], ["Ga", 0.1586, 0.829, 0.0033], ["Ga", 0.9988, 0.9996, 0.0035], ["Ga", 0.1501, 0.328, 0.9954], ["Ga", 0.3144, 0.6554, 0.0002], ["Ga", 0.3317, 0.1717, 0.0027], ["Ga", 0.5012, 0.5023, 0.0009], ["Ga", 0.6613, 0.8272, 0.9992], ["Ga", 0.4924, 0.9922, 0.9997], ["Ga", 0.6683, 0.3326, 0.9956], ["Ga", 0.8333, 0.6668, 0.0021], ["Ga", 0.8189, 0.1559, 0.9975], ["N", 0.166, 0.6716, 0.0176], ["N", 0.3287, 0.0004, 0.0126], ["N", 0.1633, 0.1695, 0.0143], ["N", 0.3262, 0.4921, 0.0113], ["N", 0.4915, 0.8232, 0.0133], ["N", 0.5021, 0.3358, 0.0135], ["N", 0.6664, 0.6656, 0.0146], ["N", 0.829, 0.9952, 0.0134], ["N", 0.6578, 0.1627, 0.0128], ["N", 0.8391, 0.5008, 0.0116], ["N", 0.9943, 0.833, 0.0162], ["N", 0.9877, 0.325, 0.0124], ["Ga", 0.1668, 0.6669, 0.0574], ["Ga", 0.3336, 0.0001, 0.0553], ["Ga", 0.1664, 0.1682, 0.0556], ["Ga", 0.3316, 0.4982, 0.0544], ["Ga", 0.4986, 0.8316, 0.0549], ["Ga", 0.5018, 0.3343, 0.0551], ["Ga", 0.6668, 0.6673, 0.0559], ["Ga", 0.8322, 0.9997, 0.0551], ["Ga", 0.6659, 0.1669, 0.0544], ["Ga", 0.8343, 0.4993, 0.0544], ["Ga", 0.999, 0.8331, 0.0569], ["Ga", 0.9982, 0.3312, 0.0544], ["N", 0.0, 0.5, 0.0691], ["N", 0.1667, 0.8333, 0.0691], ["N", 0.0, 0.0, 0.0691], ["N", 0.1667, 0.3333, 0.0691], ["N", 0.3333, 0.6667, 0.0691], ["N", 0.3333, 0.1667, 0.0691], ["N", 0.5, 0.5, 0.0691], ["N", 0.6667, 0.8333, 0.0691], ["N", 0.5, 0.0, 0.0691], ["N", 0.6667, 0.3333, 0.0691], ["N", 0.8333, 0.6667, 0.0691], ["N", 0.8333, 0.1667, 0.0691], ["Ga", 0.0, 0.5, 0.1108], ["Ga", 0.1667, 0.8333, 0.1108], ["Ga", 0.0, 0.0, 0.1108], ["Ga", 0.1667, 0.3333, 0.1108], ["Ga", 0.3333, 0.6667, 0.1108], ["Ga", 0.3333, 0.1667, 0.1108], ["Ga", 0.5, 0.5, 0.1108], ["Ga", 0.6667, 0.8333, 0.1108], ["Ga", 0.5, 0.0, 0.1108], ["Ga", 0.6667, 0.3333, 0.1108], ["Ga", 0.8333, 0.6667, 0.1108], ["Ga", 0.8333, 0.1667, 0.1108], ["N", 0.1667, 0.6667, 0.1245], ["N", 0.3333, 1.0, 0.1245], ["N", 0.1667, 0.1667, 0.1245], ["N", 0.3333, 0.5, 0.1245], ["N", 0.5, 0.8333, 0.1245], ["N", 0.5, 0.3333, 0.1245], ["N", 0.6667, 0.6667, 0.1245], ["N", 0.8333, 1.0, 0.1245], ["N", 0.6667, 0.1667, 0.1245], ["N", 0.8333, 0.5, 0.1245], ["N", 0.0, 0.8333, 0.1245], ["N", 1.0, 0.3333, 0.1245], ["Ga", 0.1667, 0.6667, 0.1662], ["Ga", 0.3333, 1.0, 0.1662], ["Ga", 0.1667, 0.1667, 0.1662], ["Ga", 0.3333, 0.5, 0.1662], ["Ga", 0.5, 0.8333, 0.1662], ["Ga", 0.5, 0.3333, 0.1662], ["Ga", 0.6667, 0.6667, 0.1662], ["Ga", 0.8333, 1.0, 0.1662], ["Ga", 0.6667, 0.1667, 0.1662], ["Ga", 0.8333, 0.5, 0.1662], ["Ga", 0.0, 0.8333, 0.1662], ["Ga", 1.0, 0.3333, 0.1662], ["N", 0.0, 0.5, 0.1799], ["N", 0.1667, 0.8333, 0.1799], ["N", 0.0, 0.0, 0.1799], ["N", 0.1667, 0.3333, 0.1799], ["N", 0.3333, 0.6667, 0.1799], ["N", 0.3333, 0.1667, 0.1799], ["N", 0.5, 0.5, 0.1799], ["N", 0.6667, 0.8333, 0.1799], ["N", 0.5, 0.0, 0.1799], ["N", 0.6667, 0.3333, 0.1799], ["N", 0.8333, 0.6667, 0.1799], ["N", 0.8333, 0.1667, 0.1799], ["Ga", 0.0, 0.5, 0.2216], ["Ga", 0.1667, 0.8333, 0.2216], ["Ga", 0.0, 0.0, 0.2216], ["Ga", 0.1667, 0.3333, 0.2216], ["Ga", 0.3333, 0.6667, 0.2216], ["Ga", 0.3333, 0.1667, 0.2216], ["Ga", 0.5, 0.5, 0.2216], ["Ga", 0.6667, 0.8333, 0.2216], ["Ga", 0.5, 0.0, 0.2216], ["Ga", 0.6667, 0.3333, 0.2216], ["Ga", 0.8333, 0.6667, 0.2216], ["Ga", 0.8333, 0.1667, 0.2216], ["N", 0.1667, 0.6667, 0.2353], ["N", 0.3333, 1.0, 0.2353], ["N", 0.1667, 0.1667, 0.2353], ["N", 0.3333, 0.5, 0.2353], ["N", 0.5, 0.8333, 0.2353], ["N", 0.5, 0.3333, 0.2353], ["N", 0.6667, 0.6667, 0.2353], ["N", 0.8333, 1.0, 0.2353], ["N", 0.6667, 0.1667, 0.2353], ["N", 0.8333, 0.5, 0.2353], ["N", 0.0, 0.8333, 0.2353], ["N", 1.0, 0.3333, 0.2353], ["H", 0.3333, 1.0, 0.257], ["H", 0.1667, 0.1667, 0.257], ["H", 0.3333, 0.5, 0.257], ["H", 0.5, 0.8333, 0.257], ["H", 0.6667, 0.6667, 0.257], ["H", 0.6667, 0.1667, 0.257], ["H", 0.8333, 0.5, 0.257], ["H", 0.0, 0.8333, 0.257], ["H", 1.0, 0.3333, 0.257], ["Si", 0.5589, 0.4552, 0.7131], ["Si", 0.0317, 0.2396, 0.8365], ["Al", 0.3908, 0.8975, 0.924], ["O", 0.4858, 0.6319, 0.8216], ["Si", 0.9279, 0.9902, 0.6775], ["O", 0.6827, 0.6094, 0.721], ["O", 0.8534, 0.4792, 0.6821], ["O", 0.2939, 0.4205, 0.7859], ["O", 0.0659, 0.7284, 0.6798], ["O", 0.4686, 0.9287, 0.9618], ["N", 0.9217, 0.1431, 0.905], ["O", 0.8702, 0.0826, 0.6633], ["Si", 0.7751, 0.5038, 0.7961], ["Al", 0.1291, 0.5772, 0.9364], ["Al", 0.5548, 0.0212, 0.834], ["Al", 0.1734, 0.4838, 0.8799], ["Si", 0.22, 0.5143, 0.7828], ["O", 0.6921, 0.6499, 0.9127], ["O", 0.5698, 0.7147, 0.6663], ["O", 0.679, 0.0745, 0.863], ["Si", 0.2791, 0.2845, 0.8021], ["O", 0.551, 0.9126, 0.6822], ["Si", 0.6781, 0.9496, 0.776], ["O", 0.1087, 0.8585, 0.8225], ["Si", 0.6188, 0.9399, 0.9477], ["O", 0.8349, 0.7206, 0.961], ["O", 0.0914, 0.8848, 0.7266], ["O", 0.7154, 0.2016, 0.6807], ["Al", 0.1336, 0.7544, 0.722], ["O", 0.681, 0.9506, 0.8116], ["O", 0.7449, 0.0731, 0.9629], ["O", 0.9134, 0.5735, 0.8184], ["O", 0.614, 0.5534, 0.864], ["O", 0.0139, 0.606, 0.7375], ["Al", 0.074, 0.1387, 0.883], ["Si", 0.6708, 0.6764, 0.9459], ["O", 0.3896, 0.698, 0.6359], ["O", 0.8377, 0.2557, 0.6314], ["O", 0.7372, 0.8761, 0.8746], ["O", 0.3933, 0.1836, 0.6395], ["O", 0.6072, 0.3467, 0.6996], ["O", 0.1634, 0.1238, 0.9155], ["O", 0.5169, 0.8929, 0.7659], ["Al", 0.4963, 0.3415, 0.9457], ["O", 0.9881, 0.3337, 0.6797], ["O", 0.1213, 0.4285, 0.9157], ["O", 0.8063, 0.8813, 0.6984], ["O", 0.0918, 0.7679, 0.9672], ["O", 0.2183, 0.5839, 0.8159], ["Si", 0.9932, 0.2727, 0.9306], ["O", 0.3042, 0.1446, 0.7257], ["O", 0.3097, 0.8077, 0.7252], ["O", 0.6639, 0.4046, 0.6362], ["O", 0.7978, 0.3914, 0.7784], ["Al", 0.3518, 0.0159, 0.6515], ["Si", 0.7974, 0.054, 0.8787], ["O", 0.0674, 0.0796, 0.6976], ["N", 0.6569, 0.3477, 0.9567], ["O", 0.0616, 0.4288, 0.773], ["O", 0.5683, 0.9393, 0.9156], ["O", 0.4693, 0.4445, 0.6842], ["N", 0.9244, 0.0817, 0.8514], ["O", 0.5493, 0.5258, 0.961], ["O", 0.7422, 0.8543, 0.7649], ["O", 0.0576, 0.9876, 0.9639], ["Si", 0.3796, 0.6762, 0.836], ["O", 0.4273, 0.8384, 0.8353], ["O", 0.7841, 0.6285, 0.7775], ["O", 0.6616, 0.9158, 0.6299], ["O", 0.4655, 0.9649, 0.6372], ["Si", 0.1204, 0.4297, 0.6598], ["Si", 0.963, 0.5853, 0.6608], ["Si", 0.5259, 0.8452, 0.6507], ["Si", 0.171, 0.0278, 0.7095], ["O", 0.5989, 0.1588, 0.8067], ["O", 0.2647, 0.7234, 0.9219], ["Al", 0.5083, 0.363, 0.653], ["O", 0.9047, 0.6954, 0.8697], ["Si", 0.0736, 0.8519, 0.6562], ["O", 0.5379, 0.1882, 0.7512], ["N", 0.6389, 0.8011, 0.9581], ["O", 0.8986, 0.3297, 0.9448], ["N", 0.089, 0.246, 0.9577], ["Al", 0.5285, 0.5053, 0.8313], ["O", 0.2581, 0.5194, 0.6777], ["O", 0.1178, 0.2049, 0.8129], ["O", 0.933, 0.6787, 0.6377], ["O", 0.3234, 0.2144, 0.9628], ["O", 0.7616, 0.1104, 0.7664], ["O", 0.1436, 0.3435, 0.6354], ["O", 0.8027, 0.7723, 0.8321], ["Al", 0.7378, 0.7089, 0.7517], ["O", 0.9741, 0.5712, 0.9234], ["O", 0.1366, 0.3133, 0.8653], ["Al", 0.4171, 0.557, 0.6619], ["Si", 0.4136, 0.773, 0.7431], ["O", 0.3345, 0.6008, 0.8665], ["Al", 0.2331, 0.9563, 0.847], ["O", 0.9723, 0.3396, 0.8282], ["Al", 0.0343, 0.69, 0.8921], ["O", 0.4104, 0.0756, 0.8405], ["O", 0.197, 0.8491, 0.8781], ["Al", 0.7571, 0.7224, 0.8746], ["N", 0.3492, 0.1991, 0.7854], ["Al", 0.6256, 0.8175, 0.6974], ["Al", 0.0342, 0.5167, 0.8313], ["O", 0.1593, 0.5451, 0.9719], ["Al", 0.6089, 0.4598, 0.8947], ["O", 0.5159, 0.7332, 0.7259], ["Al", 0.6754, 0.2034, 0.7715], ["O", 0.6253, 0.4274, 0.8131], ["O", 0.1972, 0.8802, 0.6334], ["O", 0.3841, 0.3313, 0.8306], ["O", 0.4745, 0.3875, 0.7422], ["O", 0.1678, 0.0488, 0.8703], ["Si", 0.4138, 0.2225, 0.7518], ["O", 0.223, 0.9829, 0.6788], ["O", 0.329, 0.0149, 0.9189], ["Si", 0.1868, 0.9711, 0.9007], ["N", 0.9864, 0.9373, 0.6477], ["Si", 0.162, 0.1497, 0.949], ["Si", 0.7489, 0.3365, 0.6997], ["Si", 0.8469, 0.2123, 0.6636], ["Al", 0.9447, 0.7427, 0.8331], ["Al", 0.9423, 0.4461, 0.752], ["O", 0.0682, 0.5596, 0.8678], ["O", 0.7264, 0.4044, 0.8979], ["O", 0.3147, 0.6414, 0.7631], ["Al", 0.8018, 0.4052, 0.93], ["N", 0.0324, 0.8437, 0.9149], ["O", 0.8144, 0.3268, 0.729], ["O", 0.0553, 0.5287, 0.6427], ["Si", 0.0055, 0.8233, 0.949], ["Al", 0.4748, 0.2175, 0.815], ["O", 0.444, 0.4606, 0.634], ["O", 0.4555, 0.3635, 0.9121], ["Al", 0.785, 0.9182, 0.8346]]}, "definitions": "The barrier for holes is the channel's valence edge less the insulator's, and that for electrons is the insulator's conduction edge less the channel's. By our own rule, the glass's valence edge passes over one filled level for every 20 anions, which in oxides usually puts it 0.2 to 0.7 eV under the highest, and with nitrogen can put it further. Its conduction edge passes over up to as many empty levels that are spread over fewer than ten atoms.", "run_times": ["r²SCAN and HSE06 on the channel's crystal (4 atoms): 11 s on 16 vCPUs (Intel Xeon).", "melt, quench and vibrations of the glass with PET-MAD, 6 runs (123 atoms): 2,632 to 2,763 s each on 4 vCPUs (AMD EPYC).", "r²SCAN relaxation of the glass in the DFT code, 6 runs (123 atoms): 181 to 323 s each on 16 vCPUs (AMD EPYC, Intel Xeon).", "levels of the glass in the DFT code, once with HSE06 and twice with dielectric-dependent PBE0, 6 runs (123 atoms): 155 to 327 s each on 16 vCPUs (AMD EPYC).", "melt and quench of the insulator on the channel with PET-MAD, 10 runs (305 atoms): 1,427 to 2,231 s each on 16 vCPUs (AMD EPYC).", "r²SCAN relaxation of the stack in the DFT code, 10 runs (395 atoms): 402 to 655 s each on 16 vCPUs (AMD EPYC, Intel Xeon)."]}